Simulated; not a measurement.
{"formula": "RhPd2", "space_group": "Immm", "property": "magnetic ground state among collinear orders", "method": {"name": "r²SCAN", "program": "dft", "known_error": "On metals with no moment on V to Ni or in an f shell in our tests, it told rightly whether a magnet has a net moment or is an antiferromagnet in 4 of 7, gave moments to 7 of 18 that have no magnetic order, and made weak magnets' moments several times too large. Its competing phases and elements may have used any of our builds. Put on one zero, their energies agreed within 0.13 meV per atom in nine of ten, but about one magnetic run in fifty ended in another state."}, "notes": ["The moments are spins alone, and a site's is that within a sphere whose radius is about 0.4 of its atom's shortest bond.", "r²SCAN can give a metal moments that are too large, or that the real one lacks, and can choose the wrong order."], "caution": "Some of these results are doubtful; see the notes after them.", "structure": {"cell": {"a": 2.743, "b": 3.911, "c": 8.236}, "sites": [["Rh", "2a", 0, 0, 0], ["Pd", "4i", 0, 0, 0.335]], "relaxed_in": "r²SCAN", "starting_structure": "a calculated one from the Alexandria database"}, "values": {"magnetic_order": "ferromagnetic", "kind_of_order_is_decided_in_this_method": true, "net_moment_μB_per_formula_unit": 2.36, "magnetisation_T": 0.62, "site_moments_μB": {"Rh": 1.42, "Pd": 0.51}, "spin_polarisation_at_fermi_level_percent": -59, "list_of_orders": [{"order": "parallel spins", "energy_meV_per_magnetic_atom": 0}, {"order": "spins opposed in none of the Rh–Rh pairs at 2.75 Å, 1/10 of the Pd–Rh pairs at 2.75 Å and none of the Rh–Rh pairs at 3.91 Å (0.3 μB on Pd)", "energy_meV_per_magnetic_atom": 69}, {"order": "spins opposed in none of the Rh–Rh pairs at 2.75 Å, 1/5 of the Pd–Rh pairs at 2.75 Å and none of the Rh–Rh pairs at 3.91 Å (1.0 μB on Rh and 0.2 μB on Pd)", "energy_meV_per_magnetic_atom": 123}]}, "ground_state": {"method": "r²SCAN", "program": "dft", "energy_above_hull_meV_per_atom": 60}, "notes_on_the_results": {"notes": ["By their coarse meshes of k-points, the list's energies can be several meV off.", "The polarisation is averaged over about 0.1 eV, and is negative since it favours the minority spin.", "This is the lowest state found from 12 collinear starts. The list's distances and energies, per Rh, are from rougher runs with fewer k-points, on the structure relaxed from parallel spins. With the two compared states relaxed and with the full k-points, the best other state of short period (spins opposed in none of the Rh–Rh pairs at 2.75 Å, 1/5 of Pd–Rh at 2.75 Å and none of Rh–Rh at 3.91 Å) lies 117 meV per Rh higher. An order that turns over less often, as with two layers up and two down, or unevenly, as with one spin in four, lies closer to parallel spins, at +65 meV per Rh with the full k-points, but isn't counted as the best other state. The list leaves out further states, from +145 up.", "The ground state leaves out spin–orbit coupling, which is strong on Rh, and can change or remove the moments, and with them the order and any gap."]}}